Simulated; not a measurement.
{"defect": "Mg in place of Ga", "passivant": "H", "place": "6.0 Å into the GaN from interface 1, the Ga face, (0001), of GaN under SiO₂", "stack": "SiO₂ on the polar faces of GaN", "series": ["H beside Mg on the Ga site of GaN in a stack of SiO₂ on the polar faces of GaN, by its depth at interface 1, the Ga face, (0001), of GaN under SiO₂"], "model": "The clean cell has 266 atoms and is 11.5 × 11.5 Å in the plane. It repeats 12 Å of GaN and 13 Å of amorphous SiO₂, with no vacuum. In the plane the GaN has r²SCAN's lattice constant (a = 3.184 Å). The film is one small, fully bonded network of about 2.3 g/cm³, which stands in for the glass. Interface 1 has 12 Ga–O bonds to the film. Interface 2 has seven N–Si and four N–Ga bonds to the film, with four Ga atoms in the film beside it. Both faces' bonding was chosen by counting electrons, to fill every bond and to offset the crystal's polarisation. The cell has one threefold Ga atom and three threefold O atoms. The cell is one of 48 networks that were annealed by switching bonds under a model of springs, with six H atoms on chosen sorts of site. The learned potential PET-MAD relaxed the lowest, and r²SCAN chose among eight for a low energy, a clean gap, a small field in the channel and a usual density. The cell was aged until 47 anneals and pushes with PET-MAD proposed nothing that r²SCAN put 0.01 eV lower. r²SCAN then relaxed its atoms and its period. A real interface has many local structures, and this is only one.", "method": "Plane-wave PAW DFT in our DFT code, with waves that fade out about a cutoff of 510 eV and end at 561, the one k-point (¼, ¼, ¼) and 0.01 eV of Gaussian smearing. The meta-GGA r²SCAN and the screened hybrid HSE06 each relaxed all the atoms, at a fixed lattice. The learned potential PET-MAD, which knows no charge, relaxed 52 starts of the bare defect and 74 with the passivant, and proposed their forms. Rough neutral single points, and then the relaxed states' orbitals, suggested which charges could be stable with the Fermi level between about -0.2 and 3.5 eV on HSE06's scale below. No charge past ±4 was tried, nor past ±2 in a cell that differs from the clean one only by an O atom or an added H. r²SCAN relaxed the likeliest forms, and any that were built by rule, with the charge +1, 0 or −1 when bare and +2 or 0 with the passivant. In each charge that the bare defect or the passivated one held, it also relaxed any new form among the lowest two that another learned potential found from those forms and 32 or more distortions. For the bare and the passivated defect that search had two rounds, whose starts and forms are counted together, repeats included. The second had more and other distortions, and handed up to twice as many forms to r²SCAN. HSE06 relaxed the lowest of them, and further starts. Each charge's lowest state was then solved again with a free spin and a search for lower electronic states. A charge counts only if it stays at the defect, and its periodic images are removed by this study's own solution of Komsa and Pasquarello's model for layered dielectrics. The single points are only of the charges that HSE06 holds. So small a cell can't show a shallow level. A layer's band edges are calculated apart, in the same functional on a k-mesh, and lined up by the potential at its inner atoms. They are the bulk material's, and lack a thin layer's confinement, though a monolayer's are those of the lone sheet. A crystal's have r²SCAN's shift from spin–orbit coupling, which nothing else has, and a glass's lie in the tails of its bands. No energy has vibrations or temperature.", "known_errors": "Against 10 measured activation energies of H₂'s reaction with dangling bonds and of the H's loss, with zero-point terms, HSE06 was 0.35 eV off on average (16% of their size). That missed our marks, but beat predicting no change between like cases. The others' mean misses were: HISS 0.36 eV (17%), r²SCAN 0.39 eV (18%). At the Si and Ge of a channel, its barriers counted from H₂ in the gas were on average 0.33 eV too low (21%), and its energies to free an H atom 0.48 eV too high (18%). Some of the measured barriers count from H₂ dissolved in the oxide, which could move that first error by 0.1 eV (6%) either way. Those are all in Si, SiGe, SiC or SiO₂, and no other material's, passivant's or step's energy was checked. r²SCAN's anharmonic X–H stretches were on average 2.6% from 12 measured ones, some of them on free surfaces. That failed our check, as it did no better between like cases than predicting no change. Against 10 measured levels of dangling bonds at Si and SiC under SiO₂, HSE06 was 0.58 eV off on average (28% of the gap). That failed our check, as it did no better between like cases than predicting no change. On Si its +1/0 levels were on average 0.31 eV too low (28%), and its 0/−1 levels 0.13 eV too high (12%). On SiC those of a C adatom over a second-layer C, which may not be the measured centre, were 2.01 eV too high (62%). On the hollow site, which was tried afterwards, its +1/0 level was 0.43 eV too low (13%), and its 0/−1 level 0.92 eV too high (28%). Against 46 measured levels of main-group defects in bulk crystals, placed in the middle of such stacks' channels, HSE06 gave a value for 43, and was 0.13 eV off on average (7% of the gap). That missed our marks, but beat predicting no change between like cases. Against 24 measured levels of transition metals placed likewise, HSE06 was 0.18 eV off on average (13% of the gap). That passed our check. Against 9 measured levels in insulators, which are less surely assigned, HSE06 gave a value for 7, and was 0.54 eV off on average (8% of the insulator's calculated gap), mostly too low. That missed our marks, but beat predicting no change between like cases. Against 36 measured valence offsets at insulators, HSE06 was 0.73 eV off on average (36% of their size), mostly too low. That missed our marks, but beat predicting no change between like cases. HSE06's isotropic hyperfine couplings were a median of 22% from 9 measured ones. That missed our marks, but beat predicting no change between like cases. This stack's HSE06 barrier for holes from GaN into amorphous SiO₂, at its (0001) face, is 1.16 eV (53%) under the median of 4 laboratories' measurements, which span 1.4 eV. This stack's HSE06 barrier for holes from GaN into amorphous SiO₂, at its (000-1) face, is 1.60 eV (60%) under the median of 2 laboratories' measurements, which span 1.1 eV. This stack's HSE06 barrier for electrons from GaN into amorphous SiO₂, at its (0001) face, is 0.31 eV (11%) over one laboratory's measurement. This stack's HSE06 barrier for electrons from GaN into amorphous SiO₂, at its (000-1) face, is 1.10 eV (52%) over one laboratory's measurement. A 4×4 k-mesh moved r²SCAN's formation energies of seven defects by up to 0.03 eV (about 1%) in a stack on Si that is 12 Å wide, and a Si vacancy's by 0.18 eV (about 5%) in one of 11 Å. The search for forms had one round unless the method says two, and it can miss a lower one, above all in a glass. After one round, a harder search put some charge over 0.1 eV lower in r²SCAN in 18 of 70 random defects, by 0.55 eV on average (19% of those formation energies) and up to 1.3. After two, a third round did so in 8 of 50 others, by 0.47 eV on average (23% of those formation energies) and up to 1.0. A state with fewer than two unpaired electrons had our DFT code's light search for lower electronic states, and its standard one lowered none of 180 such states. In 139 defects, VASP's r²SCAN levels on the same structures differed by 0.02 eV on average (0.8% of the first layer's HSE06 gap). In 73 cases drawn at random, a wider search from another seed found a passivated form over 0.1 eV lower in r²SCAN for 21, by up to 3.44 eV (74% of its binding energy). In 69 cases, VASP's r²SCAN binding energy on the same structures differed by 0.03 eV on average (0.5%).", "notes": ["The lone interstitial: In HSE06's charge +1 it brings the new bonds N8–Ga53 and N68–H267. In HSE06's charge −1 it brings the new bonds Ga48–H267, Ga55–H267 and Ga58–H267.", "With the passivant: Other charges were tried only in r²SCAN, which gave none that HSE06 took up. This cell can't show a shallow level."], "conventions": "Edges, levels and orbitals count from each functional's own valence edge of GaN, where that layer comes nearest to the bare defect, though a lone interstitial inside that layer counts from the edge at its own place. A built-in field makes that edge vary with depth, which moves any energy that changes the charge. A binding energy is what it takes to remove the passivant, and a reaction energy is negative where passivation gives energy off. An energy at an edge or at mid-gap has the Fermi level there in GaN, and each defect in its lowest held charge. Atoms keep their numbers in the clean stack, added ones follow those, and z runs across the layers. Each near atom is at its periodic image nearest the defect, so a bond may cross the cell's edge. An IAO charge is an atom's charge in our DFT code's intrinsic atomic orbitals.", "band_edges_eV": {"HSE06": {"GaN": {"valence": 0.0, "conduction": 3.21}, "amorphous SiO₂": {"valence": -1.02, "conduction": 6.46}}, "HISS": {"GaN": {"valence": 0.0, "conduction": 4.06}, "amorphous SiO₂": {"valence": -1.32, "conduction": 7.23}}, "TASK": {"GaN": {"valence": 0.0, "conduction": 3.11}, "amorphous SiO₂": {"valence": -0.88, "conduction": 7.61}}, "r²SCAN": {"GaN": {"valence": 0.0, "conduction": 2.36}, "amorphous SiO₂": {"valence": -0.75, "conduction": 5.61}}, "G₀W₀ from HSE06, in the bulk crystal, on HSE06's scale, with no like correction to the defect's levels": {"known_error": "G₀W₀'s edges aren't shown to be better than the hybrids'. It has no vertex terms or vibrations, its gap of Si is 1.41 eV, or 26% over the 1.12 measured at room temperature, and a start from r²SCAN made seven crystals' gaps 6 to 15% narrower.", "GaN": {"valence": -0.8, "conduction": 3.11}}}, "binding_energy_eV": {"against a free H atom": {"with both in charge 0": {"HSE06": 3.91, "HISS": 3.94}, "at the valence edge": {"HSE06": 3.91, "HISS": 3.94, "r²SCAN": 3.4}, "at mid-gap": {"HSE06": 2.33, "HISS": 2.29, "r²SCAN": 2.22}, "at the conduction edge": {"HSE06": 0.72, "HISS": 0.26, "r²SCAN": 1.03}}, "against interstitial H, as found at one place 4.8 Å into the GaN": {"at the valence edge, where HSE06 gives that the charge +1": {"HSE06": 0.95, "r²SCAN": 0.97}, "at mid-gap, where HSE06 gives that the charge +1": {"HSE06": 0.98, "r²SCAN": 0.97}, "at the conduction edge, where HSE06 gives that the charge −1": {"HSE06": 0.22, "r²SCAN": 0.68}}}, "reaction_energy_at_mid-gap_eV": {"exchanging atoms with H₂ molecules": {"HSE06": -0.06, "HISS": -0.03, "r²SCAN": 0.12}}, "effect on the gap of GaN": {"bare, it has a deep level in the gap; with the passivant, it is neutral across the gap": ["HSE06", "HISS"], "bare, it has the charge −1 across the gap, as a fixed charge or an ionised acceptor; with the passivant, it is neutral across the gap": ["r²SCAN"]}, "lowest_held_charges_as_the_Fermi_level_rises_through_that_gap": {"bare": {"HSE06": ["0", "−1"], "HISS": ["0", "−1"], "TASK": ["−1"], "r²SCAN": ["−1"]}, "passivated": {"HSE06": ["0"], "HISS": ["0"], "r²SCAN": ["0"]}}, "charge_transition_levels_eV": {"bare": {"0/−1": {"HSE06": 0.03, "HISS": 0.38, "TASK": -0.39}}, "passivated": "No deep level was found."}, "agreement_of_the_functionals": {"spread_of_the_binding_energy_at_mid-gap": "0.11 eV, or 5% of HSE06's binding energy", "all_give_the_reaction_with_the_elements_one_sign": false, "all_give_one_effect_on_the_gap": false}, "bare_at_mid-gap_in_HSE06": [{"charge": "−1", "net_spin_moment_mu_B": 0, "atoms": [{"atom": "Mg267", "bonds_angstrom": {"N74": 2.03, "N73": 2.038, "N71": 2.041, "N102": 2.063}, "bond_angles_degrees": [108.7, 109.1, 109.3, 109.4, 109.9, 110.4], "iao_charge": 1.63}], "new_bonds_angstrom": {"N71–Mg267": 2.04, "N73–Mg267": 2.04, "N74–Mg267": 2.03, "N102–Mg267": 2.06}, "largest_move_of_a_host_atom_angstrom": {"within 5 Å": 0.09, "beyond": 0.04}, "included_correction_for_periodic_images_eV": 0.07}], "passivated_in_HSE06": [{"charge": "0", "net_spin_moment_mu_B": 0, "atoms": [{"atom": "Mg267", "bonds_angstrom": {"N74": 2.02, "N71": 2.029, "N102": 2.047, "N73": 2.175}, "bond_angles_degrees": [108.5, 109.0, 109.2, 109.6, 110.1, 110.4], "iao_charge": 1.64}, {"atom": "H268", "bonds_angstrom": {"N73": 1.025}, "iao_charge": 0.31}], "new_bonds_angstrom": {"N71–Mg267": 2.03, "N73–Mg267": 2.17, "N73–H268": 1.02, "N74–Mg267": 2.02, "N102–Mg267": 2.05}, "largest_move_of_a_host_atom_angstrom": {"within 5 Å": 0.27, "beyond": 0.04}, "included_correction_for_periodic_images_eV": 0.0, "near_atoms_angstrom": {"N73": [0.4, -0.35, -0.23], "H268": [1.08, -1.06, -0.52], "Mg267": [-1.08, 1.06, 0.52], "Ga86": [-0.31, -2.06, 0.64], "Ga89": [2.09, 0.41, 0.57], "Ga58": [0.19, -0.16, -2.24], "N71": [-2.92, 0.55, -0.17], "N102": [-1.07, 1.07, 2.57], "N74": [-0.62, 2.91, -0.14], "N70": [1.07, -3.21, -0.11], "N41": [-0.24, -1.96, -2.8], "N44": [1.97, 0.33, -2.81], "N63": [3.32, -0.93, -0.15], "Ga83": [-3.33, -1.18, 0.54], "Ga55": [1.08, -3.22, -2.08], "Ga88": [2.86, -2.73, 0.51], "Ga48": [3.32, -0.92, -2.14], "Ga84": [-4.16, 1.83, 0.53], "Ga79": [-1.95, 4.12, 0.53]}}], "hydrogen's_vibrations_in_r²SCAN": {"charge": "0", "stretches_with_only_that_bond's_atoms_moving_per_cm": [{"bond": "N73–H268", "length_angstrom": 1.025, "with_H": {"harmonic": 3327, "anharmonic_fundamental": 3155}, "with_D": {"harmonic": 2431, "anharmonic_fundamental": 2339}}], "harmonic_modes_of_its_H_with_all_other_atoms_held_per_cm": [960, 1011, 3218], "their_zero_point_energy_eV": {"H": 0.322, "D": 0.228}}, "higher_forms_with_the_passivant": {"charge 0": {"HSE06": [{"eV_higher": 0.05, "net_spin_moment_mu_B": 0, "new_bonds_angstrom": {"N42–Mg267": 2.45, "N71–Mg267": 1.96, "N73–Mg267": 1.96, "N74–Mg267": 1.97, "N102–H268": 1.0, "Mg267–H268": 1.98}}], "r²SCAN": [{"eV_higher": 0.08, "net_spin_moment_mu_B": 0, "new_bonds_angstrom": {"N42–Mg267": 2.46, "N71–Mg267": 1.97, "N73–Mg267": 1.96, "N74–Mg267": 1.97, "N102–H268": 1.01, "Mg267–H268": 1.98}}, {"eV_higher": 0.18, "net_spin_moment_mu_B": 0, "new_bonds_angstrom": {"N71–H268": 1.03, "N73–Mg267": 1.98, "N74–Mg267": 2.02, "N102–Mg267": 1.98, "Mg267–H268": 1.84}}, {"eV_higher": 0.24, "net_spin_moment_mu_B": 0, "new_bonds_angstrom": {"N71–Mg267": 2.04, "N73–Mg267": 1.98, "N74–H268": 1.03, "N102–Mg267": 1.98, "Mg267–H268": 1.83}}, {"eV_higher": 0.31, "net_spin_moment_mu_B": 0, "new_bonds_angstrom": {"N71–Mg267": 1.97, "N73–Mg267": 1.97, "N74–H268": 1.02, "N102–Mg267": 2.06, "Mg267–H268": 1.81}}, {"eV_higher": 0.38, "net_spin_moment_mu_B": 0, "new_bonds_angstrom": {"N71–Mg267": 1.96, "N73–H268": 1.02, "N74–Mg267": 1.96, "N102–Mg267": 2.04, "Mg267–H268": 1.81}}, {"eV_higher": 0.43, "net_spin_moment_mu_B": 0, "new_bonds_angstrom": {"N71–Mg267": 2.04, "N73–Mg267": 2.04, "N74–Mg267": 2.04, "N102–Mg267": 2.06, "N105–H268": 1.01}, "broken_bonds_angstrom": {"Ga90–N105": 2.83}}]}}, "charges_tried_and_not_held_with_the_passivant": {"r²SCAN": {"+2": "a hole lay in the stack's own filled states, wholly or in part"}}, "run_times": ["r²SCAN relaxation in our DFT code, 28 runs (266 to 267 atoms): 59 to 561 s each on 16 vCPUs (AMD EPYC, Intel Xeon).", "search of the defect's forms with the learned potential PET-MAD, 6 runs (266 to 267 atoms): 216 to 942 s each on 16 vCPUs (AMD EPYC, Intel Xeon).", "r²SCAN single point with a search for lower states in our DFT code, 4 runs (266 to 267 atoms): 203 to 272 s each on 16 vCPUs (AMD EPYC).", "r²SCAN rough single points on the proposed forms in our DFT code, 18 runs (266 to 267 atoms): 111 to 323 s each on 16 vCPUs (AMD EPYC, AMD EPYC 9755, Intel Xeon 6975P-C, Intel Xeon Platinum 8488C).", "r²SCAN relaxation in our DFT code, 20 runs (266 to 267 atoms): 11 to 30 s each on one H100.", "relaxations with a learned potential, and not DFT, 11 runs (266 to 267 atoms): 4 to 18 s each on one shared H100.", "r²SCAN single point with a search for lower states in our DFT code, 3 runs (266 to 267 atoms): 13 to 26 s each on one H100.", "HSE06 relaxation in our DFT code (266 atoms): 371 s on 16 vCPUs (AMD EPYC).", "HSE06 single point with a search for lower states in our DFT code, 3 runs (266 to 267 atoms): 37 to 42 s each on one H200.", "HSE06 relaxation in our DFT code, 6 runs (266 to 267 atoms): 15 to 58 s each on one H100.", "HSE06 single point with a search for lower states in our DFT code, 4 runs (266 to 267 atoms): 42 to 60 s each on one H100.", "HISS single point with a search for lower states in our DFT code, 3 runs (266 to 267 atoms): 56 to 74 s each on one H100.", "HISS single point with a search for lower states in our DFT code (266 atoms): 93 s on one H200.", "TASK single point with a search for lower states in our DFT code, 2 runs (266 atoms): 14 to 20 s each on one H100.", "TASK single point with a search for lower states in our DFT code (266 atoms): 142 s on 16 vCPUs (AMD EPYC).", "r²SCAN displacements of hydrogen in our DFT code (267 atoms): 979 s on 16 vCPUs (Intel Xeon Platinum 8488C).", "HSE06 relaxation in our DFT code, 4 runs (267 atoms): 19 to 29 s each on one H200."]}